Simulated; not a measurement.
{"formula": "Gd2GeWO8", "space_group": "I-4", "property": "electric field gradients and quadrupole couplings", "method": {"name": "r²SCAN", "program": "dft", "known_error": "In our tests on 74 crystals, none a known magnet or with a U, 83 quadrupole couplings lay typically 10% from the measured ones, but small ones can be far off, and in four salts with nearly degenerate d orbitals Fe's Mössbauer splittings were mostly 1.6 to 3 times too large."}, "notes": ["The gradients are for atoms at rest. Vzz is the tensor's principal value of largest size. A coupling is the size of eQVzz/h, for the isotope's tabulated quadrupole moment Q (Stone, IAEA, INDC(NDS)-0833, 2021). A site's number counts its element's sites in the structure's order.", "Spin–orbit coupling is left out, which can move the gradients at and beside Gd and W. In our tests it moved some heavy elements' by next to nothing, and Bi's in Bi₂Se₃ by over half.", "The gradient at Gd1 and Gd2 is less sure than the known error says: in our tests on three metals, Gd's was 0.4 to 1.6 times the measured one.", "We haven't compared a gradient at W with measurement, so the known error doesn't cover it.", "The gradients are those of the magnetic state, whose order, uneven filling of the orbitals or slight distortion can give a site a gradient or an asymmetry that the structure's symmetry forbids. Where it makes a site's atoms differ, the largest is given. An NQR line leaves out the hyperfine field of that order, which would split it.", "The remaining notes are on the crystal's structure and ground state.", "In a wide-gap oxide of Ti, V, Nb, Ta, Mo or W, the gap in r²SCAN is typically 0 to 15% below the measured edge of absorption, by our tests.", "r²SCAN can choose the wrong magnetic order, or give one to a crystal that really has none."], "values": {"sites": {"Gd1": {"Vzz_1e21_V_per_m2": -1.64, "asymmetry": 0.0, "isotope": "155Gd", "quadrupole_coupling_size_MHz": 50.3, "highest_NQR_line_MHz": 25.2}, "Gd2": {"Vzz_1e21_V_per_m2": -8.02, "asymmetry": 0.0, "isotope": "155Gd", "quadrupole_coupling_size_MHz": 246, "highest_NQR_line_MHz": 123}, "Ge": {"Vzz_1e21_V_per_m2": 2.73, "asymmetry": 0.0, "isotope": "73Ge", "quadrupole_coupling_size_MHz": 12.9, "highest_NQR_line_MHz": 2.15}, "W": {"Vzz_1e21_V_per_m2": 30.1, "asymmetry": 0.0}, "O1": {"Vzz_1e21_V_per_m2": 3.26, "asymmetry": 0.28, "Vzz_axis": "towards a neighbouring W", "isotope": "17O", "quadrupole_coupling_size_MHz": 2.02, "highest_NQR_line_MHz": 0.597}, "O2": {"Vzz_1e21_V_per_m2": 8.98, "asymmetry": 0.1, "Vzz_axis": "towards a neighbouring Ge", "isotope": "17O", "quadrupole_coupling_size_MHz": 5.56, "highest_NQR_line_MHz": 1.66}}}, "structure": {"cell": {"a": 5.15, "c": 11.174}, "sites": [["Gd", "2a", 0, 0, 0], ["Gd", "2c", 0, 0.5, 0.25], ["Ge", "2b", 0, 0, 0.5], ["W", "2d", 0, 0.5, 0.75], ["O", "8g", 0.1538, 0.2436, 0.8321], ["O", "8g", 0.1658, 0.762, 0.4133]], "relaxed_in": "r²SCAN", "starting_structure": "a calculated one, made by putting other elements into a structure from the Materials Project or the Crystallography Open Database and relaxing it with the learned potential PET-OMat"}, "ground_state": {"method": "r²SCAN", "program": "dft", "energy_above_hull_meV_per_atom": 0, "magnetic_order": "ferrimagnetic"}, "notes_on_the_results": {"notes": ["By Löwdin's projections, O1's p orbital along the axis of Vzz holds 1.55 electrons, and the two across it 1.65 each on average; O2's p orbital along the axis of Vzz holds 1.54 electrons, and the two across it 1.76 each on average. These counts move charge from anions to cations, so they compare only between sites with like neighbours, and to about 0.03 electron. In our tests such counts followed large changes of a gradient, but not always those of about 10%.", "The remaining notes are on the crystal's structure and ground state.", "Its opposed Gd moments are equal, as in an antiferromagnet, and it counts as ferrimagnetic only because no symmetry relates their sites."]}, "run_times": {"this_property": ["r²SCAN single point with electric field gradients (12 atoms, 256 k-points, spin-polarised): 1.9 min on 4 vCPUs (Intel Xeon).", "r²SCAN single point (12 atoms, 256 k-points, spin-polarised): 2.7 min on 4 vCPUs (Intel Xeon).", "Together these used 18 vCPU-minutes."]}}